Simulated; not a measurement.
{"formula": "LaYSe3", "space_group": "Pnma", "property": "relaxed structure and formation energy", "method": {"name": "r²SCAN+rVV10", "program": "dft"}, "notes": ["A learned potential took the relaxation's first steps, and DFT finished it. No distortion of lower symmetry was looked for, except any that an order of spins or orbitals brings, so the crystal may be unstable against one.", "The hull is built from a list of measured and predicted phases of these elements, in the same method. Most of those were relaxed by a learned potential and then loosely by DFT, which in a few left the potential's cell as it was.", "In our tests the cohesive energies of 22 transition metals missed by 0.4 eV per atom on average, and a compound carries its elements' errors in proportion.", "A label such as Se1 counts that element's sites, in the structure's order.", "The formation energy is relative to double hcp La, hcp Y (ferromagnetic in r²SCAN+rVV10, unlike the real metal; the moments lower that metal by about 40 meV per Y atom) and trigonal Se.", "Our list of phases has no other structure of this formula, so none was compared."], "caution": "Some of these results are doubtful; see the notes after them.", "structure": {"cell": {"a": 7.782, "b": 4.198, "c": 16.047}, "sites": [["La", "4c", 0.1396, 0.25, 0.2001], ["Y", "4c", 0.272, 0.25, 0.9567], ["Se", "4c", 0.0099, 0.25, 0.3951], ["Se", "4c", 0.1526, 0.25, 0.7846], ["Se", "4c", 0.3742, 0.25, 0.5602]], "relaxed_in": "r²SCAN+rVV10", "before_relaxation": {"source": "a calculated one from the Alexandria database", "space_group": "Pnma", "cell": {"a": 7.817, "b": 4.22, "c": 16.162}, "sites": [["La", "4c", 0.1398, 0.25, 0.2003], ["Y", "4c", 0.2717, 0.25, 0.9568], ["Se", "4c", 0.01, 0.25, 0.3951], ["Se", "4c", 0.1523, 0.25, 0.7843], ["Se", "4c", 0.3756, 0.25, 0.561]]}}, "values": {"formation_energy_eV_per_atom": -2.286, "energy_above_hull_meV_per_atom": 3, "cohesive_energy_eV_per_atom": 5.62, "band_gap_eV": 0.86, "gap_is_direct": false, "least_direct_gap_eV": 0.89, "density_g_per_cm3": 5.89, "volume_Å3_per_atom": 26.21, "magnetic_order": "none", "dimensions_of_bonding": 3, "is_polar": false, "nearest_neighbours_Å": {"Y–Se": 2.87, "La–Se": 2.98}, "neighbours": {"La": "8 Se at 2.98 to 3.29 Å", "Y": "7 Se at 2.87 to 3.11 Å", "Se1": "3 Y (2 at 2.87 and 1 at 3.01 Å) and 2 La at 3.26 and 3.29 Å", "Se2": "1 Y at 2.91 Å and 4 La (2 at 2.98 and 2 at 3.10 Å)", "Se3": "3 Y (2 at 2.91 and 1 at 3.11 Å) and 2 La at 3.07 Å"}, "lowest_mixture_of_other_formulas": [{"formula": "LaY3Se6", "space_group": "P2_1/m", "share_of_atoms": 0.5, "formation_energy_eV_per_atom": -2.25, "structure_is_by_analogy": true}, {"formula": "La3YSe6", "space_group": "Pnnm", "share_of_atoms": 0.5, "formation_energy_eV_per_atom": -2.327, "structure_is_by_analogy": true}], "energy_above_that_mixture_meV_per_atom": 3}, "notes_on_the_results": {"notes": ["Through its 8 Se, La shares faces with 4 La and 1 Y, edges with 4 Y, and corners with 4 La and 5 Y. Through its 7 Se, Y shares a face with 1 La, edges with 4 La and 6 Y, and corners with 5 La.", "The relaxed crystal is itself among the listed phases, one from Alexandria.", "No moments survive from a start with parallel spins.", "The band gap is indirect, from a point near k = (0.42, 0, 0) to Γ. The least direct gap lies at Γ. Here k is in the reciprocal axes of the conventional cell.", "At its size, the gap in r²SCAN+rVV10 is typically 20 to 40% too narrow, by our tests, and can be under half the real one."], "on_the_method": {"known_error": "On compounds with a large volume per atom in our tests, it missed measured formation enthalpies by 0.06 eV per atom and volumes by 1.7% on average. Its competing phases and elements may have used any of our builds. Put on one zero, their energies agreed within 0.13 meV per atom in nine of ten, but about one magnetic run in fifty ended in another state."}}, "run_times": {"relaxation_and_ground_state": ["The learned potential PET-MAD, first guess at the structure, which DFT may not use (20 atoms): 11 s on 4 vCPUs (AMD EPYC).", "r²SCAN+rVV10 single point (20 atoms, 16 k-points, spin-polarised): 25 s on 4 vCPUs (AMD EPYC).", "r²SCAN+rVV10 single point, 2 runs (20 atoms): 13 s (96 k-points) and 13 s (80 k-points) on 16 vCPUs (AMD EPYC).", "r²SCAN+rVV10 relaxation (20 atoms, 36 k-points, 6 steps): 19 s on 16 vCPUs (AMD EPYC).", "r²SCAN+rVV10 single point with band energies, 3 runs (20 atoms, 40 k-points): from 11 s (bands at 6 k-points) to 27 s (bands at 76 k-points) on 16 vCPUs (AMD EPYC), summing to 50 s.", "Together these used 28 vCPU-minutes."]}}